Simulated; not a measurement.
{"formula": "CaV2O6", "space_group": "C2/m", "property": "a U for most anions' p and metals' d shells, and the gap", "method": {"name": "ACBN0, starting from the crystal as relaxed in r²SCAN", "program": "Octopus 16.4; Quantum ESPRESSO 7.5", "run_in": "PBEsol+U by ACBN0", "as_run": ["Octopus calculated a U, less its J, for each shell below, from its own orbitals and occupations by ACBN0, self-consistently in PBEsol, without spin or spin–orbit coupling and with no atom moved."], "by_quantity": ["band gap: PBEsol with ACBN0's U's"], "in_general": "ACBN0 gives most anions' p shells and most metals' filled or filling d shells a U, from their Hartree–Fock energy, self-consistently in PBEsol without spin–orbit coupling. Its orbitals aren't orthogonalised, which can change gaps by 1 eV. A magnet starts from its ground state's order, and its orbitals' states aren't searched. On 67 crystals, four magnetic, our tests missed measured gaps by 0.5 eV on average, and by up to 2.4. Octopus calculates the U's and the bands, and Quantum ESPRESSO checks the gap with the same U's. Our own scripts read the gaps from them."}, "notes": ["Octopus calculated a U, less its J, for each shell below, from its own orbitals and occupations by ACBN0, self-consistently in PBEsol, without spin or spin–orbit coupling and with no atom moved.", "The band edges were sought on the k-mesh, and at the ground state's own edges and nearest valleys."], "structure": {"cell": {"a": 10.114, "b": 3.636, "c": 7.131, "beta": 103.5}, "sites": [["Ca", "2a", 0, 0, 0], ["V", "4i", 0.2362, 0, 0.6712], ["O", "4i", 0.0902, 0, 0.7284], ["O", "4i", 0.246, 0, 0.3964], ["O", "4i", 0.3601, 0, 0.874]], "relaxed_in": "r²SCAN", "starting_structure": "a calculated one from the Materials Project"}, "values": {"band_gap_by_ACBN0_in_eV": 3.74, "mean_U_of_the_most_electronegative_anion's_p_shell_by_ACBN0_in_eV": 8.0}, "notes_on_the_results": {"notes": ["Hubbard U: V 3d 0.85, O1 2p 7.65, O2 2p 8.52 and O3 2p 7.74 eV. No other shell gets one. A state counts towards a U by its share on that shell, so the U is smaller, often by half, where the shell's band mixes with another.", "Band gap: those U's give 3.74 eV (Quantum ESPRESSO, which checks it, gives 3.76 eV). It is indirect, and the least direct one is 3.82 eV. In plain PBEsol, on the same structure, the gap is 2.85 eV."]}, "run_times": {"this_calculation": ["Octopus, PBEsol ACBN0 self-consistent DFT+U ground state with a second run without U (9 atoms, 32 k-points, 22×32×48 real-space grid): 6.4 min on 16 vCPUs (Intel Xeon)."]}}